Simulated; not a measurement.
{"formula": "BaBi2Ta2O9", "space_group": "I4/mmm", "property": "refractive index and optical absorption", "method": {"name": "r²SCAN by independent particles, moved to HSE06's gap, without excitons, local fields, phonons or spin–orbit coupling", "program": "dft", "known_error": "In our tests on 54 crystals with direct gaps over 1.2 eV, it missed the refractive index measured below the gap by 3% on average, while Abbe numbers were about a quarter too high, and absorption near the edge was often only half the measured."}, "notes": ["If p, d or f levels of Bi form a band edge, spin–orbit coupling mixes them, which can brighten a weak or forbidden transition, though not one that parity forbids, and can shrink the spread between polarisations.", "The onsets share the error of HSE06's gap. In our tests on 25 oxides of early transition metals to which it gave 2 to 4 eV, HSE06 missed the measured gap, mostly an edge of absorption, by 0.4 eV on average, and was usually too wide.", "Coordinates of k are in the reciprocal axes of the conventional cell.", "The remaining notes are on the crystal's structure and ground state.", "A real form can lie above another if it is made at high pressure or temperature. DFT can also misrank two forms, as r²SCAN puts rutile above anatase, and hcp Co above bcc.", "With spin–orbit coupling a gap in r²SCAN is usually too narrow, so it needn't be nearer the real one than the gap without."], "caution": "Some of these results are doubtful; see the notes after them.", "structure": {"cell": {"a": 3.936, "c": 24.773}, "sites": [["Ba", "2a", 0, 0, 0], ["Bi", "4e", 0, 0, 0.2013], ["Ta", "4e", 0, 0, 0.411], ["O", "2b", 0, 0, 0.5], ["O", "4d", 0, 0.5, 0.25], ["O", "4e", 0, 0, 0.3357], ["O", "8g", 0, 0.5, 0.0816]], "relaxed_in": "r²SCAN", "starting_structure": "a calculated one from the Materials Project"}, "values": {"refractive_index_at_long_wavelengths": 2.26, "electronic_permittivity": 5.12, "refractive_index_at_589_nm": 2.33, "refractive_index_at_589_nm_by_polarisation": {"across c": 2.35, "along c": 2.3}, "birefringence_at_long_wavelengths": 0.05, "birefringence_at_589_nm": 0.055, "abbe_number": 25, "onset_of_direct_absorption_at_1_per_μm_eV": 4.25, "onset_above_band_gap_eV": 0.72, "onset_of_direct_absorption_at_10_per_μm_eV": 4.89, "direct_absorption_at_589_nm_per_μm": 0, "efficiency_of_an_ideal_solar_cell_0.5_μm_thick_by_direct_absorption_percent": 0.0}, "ground_state": {"method": "r²SCAN", "program": "dft", "energy_above_hull_meV_per_atom": 17, "magnetic_order": "none"}, "notes_on_the_results": {"notes": ["Every transition is moved up by 0.94 eV, which makes the least direct gap 3.89 eV, as in HSE06. The band gap in HSE06 is 3.53 eV, and without phonons nothing is absorbed between the two.", "The transition across r²SCAN's least direct gap, at the zone-boundary point k = (0, 0, 1), is weak: its Kane energy 2|p|²/m is 0.11 eV, as a mean over polarisations (0.16 across c and 0.00 along c). That is summed over the 2 transitions within about 0.03 eV of the lowest. The first transition at that point whose mean Kane energy is 1 eV or more lies 0.37 eV higher.", "Direct absorption that is under 1 per μm, but can still matter in a thick piece, begins at the least direct gap of 3.89 eV.", "Some polarisation reaches 1 per μm at 4.24 eV, and at 4.56 eV all of them do, a spread of 0.32 eV. By axis, it is first reached at 4.56 eV across c and 4.24 eV along c.", "Up to 11 eV, the mean ε₂, smoothed, has a peak of 8.7 at 6.7 eV.", "Spin–orbit coupling, which is left out, narrows the least direct gap by 0.55 eV, and may move the onsets by as much. A solar cell's efficiency could be far from this one.", "The remaining notes are on the crystal's structure and ground state.", "The crystal lies 17 meV per atom above another structure of this formula, one built by analogy with a form of BaBi₂Nb₂O₉, in space group Cmc2_1.", "Without spin–orbit coupling, a wide gap in r²SCAN of an oxide of Bi is typically within about 10% of the measured edge of absorption."]}, "run_times": {"this_property": ["HSE06 single point with band energies (14 atoms, 49 k-points, bands at 4 k-points): 91 s on 16 vCPUs (Intel Xeon).", "r²SCAN single point with independent-particle optics, 2 runs (14 atoms, 100 k-points): 6 s (1 k-point for the optics, 38 empty bands) and 2.1 min (57 empty bands) on 4 vCPUs (AMD EPYC).", "Together these used 33 vCPU-minutes."]}}